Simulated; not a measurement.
{"formula": "LiCdAs", "space_group": "F-43m", "property": "effective masses", "method": {"name": "r²SCAN without spin–orbit coupling or phonons, as the bare bands' conductivity masses, averaged over each edge's carriers at 300 K", "program": "The DFT code and BoltzTraP2 26.3.1", "known_error": "In our tests against HSE06 with spin–orbit coupling, r²SCAN's mean masses were 8% off for the electrons of 12 semiconductors and 13% off for the holes of nine, which were mostly too light."}, "notes": ["The distance to the next band is the least at one k-point, among the states within 0.1 eV of the edge.", "A density-of-states mass gives the effective density of states at 300 K, and can lie under the conductivity mass where a band isn't parabolic.", "Spin–orbit coupling splits a degenerate valence top, and in our tests on nine cubic crystals made the holes' density-of-states mass 1.8 times lighter."], "caution": "The crystal's structure or ground state is in some doubt; see the notes after the results.", "values": {"electron_mass_mₑ": 0.051, "electron_density_of_states_mass_mₑ": 0.045, "effective_density_of_conduction_states_at_300_K_per_cm3": 2.4e+17, "conduction_bottom_at": "Γ", "distance_to_the_next_conduction_band_eV": 3.13, "hole_mass_mₑ": 0.39, "hole_density_of_states_mass_mₑ": 1.3, "effective_density_of_valence_states_at_300_K_per_cm3": 3.6e+19, "valence_top_at": "Γ", "distance_to_the_next_valence_band_eV": 0.0}, "structure": {"cell": {"a": 6.278}, "sites": [["Li", "4a", 0, 0, 0], ["Cd", "4b", 0.5, 0.5, 0.5], ["As", "4c", 0.25, 0.25, 0.25]], "relaxed_in": "r²SCAN", "starting_structure": "a calculated one from the Materials Project"}, "ground_state": {"method": "r²SCAN", "program": "dft", "energy_above_hull_meV_per_atom": 0, "magnetic_order": "none"}, "notes_on_the_results": {"notes": ["Three bands meet at the valence top.", "The remaining notes are on the crystal's structure and ground state.", "Learned potentials relaxed some other structures of this formula and put them higher, and DFT didn't calculate them, so one may still be lower.", "In r²SCAN, a gap as narrow as this crystal's is often half the real one, or less."]}, "run_times": {"this_property": ["r²SCAN single point with band energies, 7 runs (3 atoms, 7×7×7 k-mesh): from 5 s (bands at 45 k-points) to 12 s (bands at 253 k-points) on 4 vCPUs (AMD EPYC), summing to 57 s.", "BoltzTraP2, band interpolation and Boltzmann transport (3 atoms, 4 bands, 477 irreducible k-points): 48 s on 4 vCPUs (AMD EPYC).", "Together these used 7.0 vCPU-minutes."]}}